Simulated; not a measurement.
{"material": "Two layers of WSe₂, parallel, with added electrons or holes", "series": ["Two layers of WSe₂, parallel: the density of added electrons changes"], "method": "Plane-wave PAW DFT in VASP, for free-standing layers, in r²SCAN+rVV10, rev-vdW-DF2, rev-vdW-DF2 with spin–orbit coupling and LDA at 380 eV and 27×27 k-points. Each method's structures were relaxed with no field or carriers, and their atoms are held, so only the electrons respond. Electrons are added, or for a negative density taken away, with Fermi–Dirac fillings at 300 K and a truncated Coulomb interaction. So their field is the same on both sides, as between two distant, equal gates. A point is null where that field would pull the electrons out into the vacuum. Energies are the electrons' free energies. There is no magnetism, and spin–orbit coupling only where it's named, though it can decide which valleys the carriers fill. VASP's BRMIX warning comes at the first mixing, since the runs start from neutral atoms. With added electrons, the band edge is also sought between the k-points, every 0.02 Å⁻¹ along the lines of symmetry. Each layer's type of structure is assumed, and it may never have been made in that form. The FFT grids are set by hand, so that compared runs share them, and VASP warns wherever one is under its accurate size.", "definitions": "A stacking's letters are its planes' sites from the bottom, with capitals for the anions and a space between layers. Two layers are parallel if the sites run the same way from the first plane of each to its second. In the eclipsed stacking the facing anions lie over each other, and the hollow ones are a third and two thirds of the cell's long diagonal from it. The bridge lies midway between the hollows. The second hollow is the first's mirror image, with the opposite steps. The potential's step is the electrostatic potential in the vacuum above less that below, and so is positive where the dipole points up. With carriers, each side's sloping potential is carried on to the plane midway between the outermost atoms. Each list runs over the stated points.", "known_errors": ["Against measurements, r²SCAN+rVV10's mean absolute error, as a share of their mean, is 38% for the steps of MoS₂'s and WSe₂'s bilayers with up to 5×10¹² carriers/cm² (Deb et al., arXiv:2206.12215; 9 values, mostly too high; 82% in changes between like cases, with 8 of 13 the right way; mark missed). The marks are our own, and were set beforehand. In rev-vdW-DF2 with spin–orbit coupling the error is 52%, with 13 of those changes the right way. Those devices had one gate, where this calculation has two, and their authors warn that the probe underestimates the step under a gate.", "With the atoms held, the lattice's own response is missing."], "added_electrons_1e13_per_cm2": [-3, -1, -0.3, 0, 0.3, 1, 3], "first hollow (AbA BcB)": {"potential's_step_mV": {"r²SCAN+rVV10": [-26.5, -40.2, -45.5, -47.9, -40.9, -29.8, -13.9], "LDA": [-49.3, -61.3, -65.1, -66.7, -62.5, -53.7, -34.1]}, "carriers'_share_on_each_layer_from_the_bottom": {"r²SCAN+rVV10": [[0.46, 0.54], [0.46, 0.54], [0.46, 0.54], null, [0.62, 0.38], [0.59, 0.41], [0.56, 0.44]], "LDA": [[0.46, 0.54], [0.46, 0.54], [0.46, 0.54], null, [0.59, 0.41], [0.58, 0.42], [0.57, 0.43]]}, "Fermi_level_over_the_carriers'_band_edge_meV": {"r²SCAN+rVV10": [-55.0, -3.0, 36.0, null, -72.0, -38.0, -3.0], "LDA": [-53.0, -1.0, 38.0, null, -64.0, -31.0, 5.0]}}, "energies_meV_per_cell": {"the bridge over the first hollow (AbA BcB)": {"r²SCAN+rVV10": [15.17, 14.72, 14.49, 14.38, 14.39, 14.38, 14.24], "LDA": [20.2, 19.25, 18.81, 18.61, 18.61, 18.6, 18.41]}}, "r²SCAN+rVV10_structure_of_the_first_hollow": {"cell_A": [[2.8606, -1.6516, 0.0], [2.8606, 1.6516, 0.0], [0.0, 0.0, 24.0]], "fractional_positions": {"Se": "0.0000 0.0000 0.2927; 0.0000 0.0000 0.4317; 0.3333 0.3333 0.5683; 0.3333 0.3333 0.7073", "W": "0.3333 0.3333 0.3622; 0.6667 0.6667 0.6378"}}, "run_times": ["r²SCAN+rVV10 relaxation in VASP, 2 runs (3 atoms): 64 to 112 s each on 8 vCPUs (AMD EPYC).", "r²SCAN+rVV10 relaxation in VASP (6 atoms): 133 s on 16 vCPUs (Intel Xeon).", "r²SCAN+rVV10 relaxation in VASP (6 atoms): 137 s on 32 vCPUs (AMD EPYC).", "r²SCAN+rVV10 single point with carriers in VASP, 11 runs (6 atoms): 68 to 216 s each on 32 vCPUs (AMD EPYC, Intel Xeon).", "r²SCAN+rVV10 single point and bands with carriers in VASP, 3 runs (6 atoms): 119 to 270 s each on 32 vCPUs (AMD EPYC, Intel Xeon).", "rev-vdW-DF2 relaxation in VASP, 2 runs (3 to 6 atoms): 74 to 115 s each on 8 vCPUs (AMD EPYC).", "rev-vdW-DF2 relaxation in VASP (6 atoms): 107 s on 16 vCPUs (AMD EPYC).", "rev-vdW-DF2 single point with carriers in VASP, 4 runs (6 atoms): 67 to 85 s each on 16 vCPUs (AMD EPYC, Intel Xeon).", "rev-vdW-DF2 single point and bands with carriers in VASP, 3 runs (6 atoms): 102 to 116 s each on 16 vCPUs (AMD EPYC, Intel Xeon).", "rev-vdW-DF2 single point with carriers in VASP, 7 runs (6 atoms): 67 to 159 s each on 32 vCPUs (AMD EPYC, Intel Xeon).", "rev-vdW-DF2 single point with carriers and spin–orbit coupling in VASP, 11 runs (6 atoms): 177 to 1,311 s each on 32 vCPUs (AMD EPYC, Intel Xeon).", "rev-vdW-DF2 single point and bands with carriers and spin–orbit coupling in VASP, 3 runs (6 atoms): 263 to 684 s each on 32 vCPUs (AMD EPYC, Intel Xeon).", "LDA relaxation in VASP, 2 runs (3 to 6 atoms): 29 to 72 s each on 8 vCPUs (AMD EPYC).", "LDA relaxation in VASP (6 atoms): 99 s on 16 vCPUs (AMD EPYC).", "LDA single point with carriers in VASP, 4 runs (6 atoms): 47 to 82 s each on 16 vCPUs (AMD EPYC, Intel Xeon).", "LDA single point and bands with carriers in VASP, 3 runs (6 atoms): 85 to 194 s each on 16 vCPUs (AMD EPYC, Intel Xeon).", "LDA single point with carriers in VASP, 7 runs (6 atoms): 55 to 187 s each on 32 vCPUs (AMD EPYC, Intel Xeon)."]}